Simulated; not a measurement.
{"material": "amorphous SiO₂/largely crystalline HfO₂ with an oxide layer of 50% Sn and 50% W, at 10.9×10¹⁴ cations/cm²", "family": "thinner and thicker dipole layers between amorphous silica and largely crystalline hafnia", "design": {"dopant": "W", "codopant": "Sn", "share": 50, "cations": 12}, "added_cations_1e14_per_cm2": {"Sn": 5.44, "W": 5.44}, "method": "Learned potentials made this structure. NEP89 quenched the two films, and PET-MAD relaxed them, and then, with every mass set to 25 u, melted the middle of the stack at 5000 K, held it at 3200 K for 4.5 ps, cooled it to 1400 K in 9 ps and then to 100 K, and relaxed it. r²SCAN at 500 eV (PAW, Γ point, dipole correction) then relaxed it for up to 12 steps, towards 0.12 eV/Å. Atoms tagged 0 stayed where the potentials put them, and those tagged 2 moved as one body. The undoped stacks' and crystalline oxides' values were calculated beforehand in the DFT code, with the same PAW files. A threshold shift is the vacuum step of a blank, which is the same stack with a layer of HfO₂, less this stack's. The blank's layer has as many cations as this one. What HSE06 adds to the blank is taken from a blank with eight. No cell was tested for whether bonds still join the silica to the hafnia.", "check_against_measurements": "At this dose the method failed its check. With La, Al and Y, mean shifts from the blank were 0.37 V off, where predicting no shift gives 0.29, though the three came out in the measured order. From the stack with no layer, which wasn't the check's zero, they were 0.20 V off. The measured values were interpolated or scaled from other doses, and the other elements and quantities are unchecked at this one. No measured shift was compared for Sn. No measured shift was compared for W.", "limits": "There is no silicon channel, gate metal or fixed charge, and the layer was put at the interface by hand. The potentials have no explicit long-range electrostatics. PET-MAD's energies favour large dipoles more than r²SCAN's do, so it probably exaggerates differences between layers. The slab's free faces can set its gap. The melt's height is fixed by an assumed volume for each oxide, which the added thickness mostly repeats.", "note": "This is one small glass. Its step scatters from glass to glass by 0.6 to 1.2 V, depending on the layer, so only the mean of many is a prediction. A state's shares are as the DFT code divides it among the atoms, and another division would give other shares.", "zero_of_the_shifts": "The blank only adds HfO₂ to HfO₂, which should shift nothing, yet its vacuum step lies 0.41 ± 0.05 V from that of the stack with no layer, for an unknown cause. So the zero of these shifts is unsure by about that much, and those from the blank were mostly more negative than the measured ones.", "threshold_shift_of_all_cells_V": {"mean": -0.424, "standard_error": 0.084, "cells": 115, "mean_from_the_stack_with_no_layer": -0.031}, "r2SCAN": {"vacuum_step_hafnia_less_silica_eV": -1.533, "slab_gap_eV": 2.428, "highest_filled_state_shares": {"O": 0.96, "Si": 0.03, "Hf": 0.0, "W": 0.0, "Sn": 0.01}, "lowest_empty_state_shares": {"O": 0.41, "Si": 0.01, "Hf": 0.02, "W": 0.53, "Sn": 0.03}, "threshold_shift_V": 0.833, "largest_force_left_eV_per_angstrom": 0.225, "dopants": {"Sn": {"effective_coordination_number": 4.97, "oxygen_bond_angstrom": 2.026, "share_of_its_oxygens_on_Si": 0.18, "share_of_its_oxygens_on_Hf": 0.71}, "W": {"effective_coordination_number": 4.47, "oxygen_bond_angstrom": 1.829, "share_of_its_oxygens_on_Si": 0.2, "share_of_its_oxygens_on_Hf": 0.36}}, "Si_O_Si_bridges": 41, "oxygens_on_one_Si": 14, "O_O_bonds": 0}, "structure_from_the_learned_potentials": {"cell_angstrom": [10.5, 10.5, 32.0], "elements": "O O O O O O Si Si O Si Si O Si Si O O O Si O O O O O Si O Si O O O O O O Si O O Si Si Si O Si O O O O Si O O O Si O O Si Si Si O Si O O O Si O Si O O O Si O O O Si O O O Hf O Hf O O Hf O O O O O Hf Hf O O O O O O Hf O Hf O O O O Hf O O O O O O Hf Hf Hf Hf O O Hf O O O Hf Hf O O O Hf O O O Hf Hf Hf O Hf O O O Hf Hf O O Hf O O O O O Hf W O O O W O O O O O Sn O O Sn O O O W O Sn W O O O O O O O O O W O Sn Sn O O Sn O O O O W", "tags": "010010110101110000001111100001100101110110010101000011100010001111111111211221122212122212112112111122211112121122222122212122222121121112112111111111111111111111111111111111111111111111", "positions_angstrom": [[6.141, 8.973, 7.55], [9.584, 3.666, 13.31], [9.391, 1.949, 9.31], [10.166, 5.298, 6.504], [0.769, 7.601, 10.086], [6.963, 2.756, 8.663], [8.351, 3.203, 9.416], [1.912, 9.775, 12.873], [1.742, 6.793, 5.732], [4.163, 8.964, 10.837], [8.683, 5.002, 7.11], [8.948, 0.503, 11.404], [9.046, 4.473, 11.982], [8.976, 5.199, 19.203], [5.403, 3.307, 6.705], [3.148, 7.397, 7.909], [1.824, 9.548, 8.233], [3.17, 6.574, 6.504], [3.683, 3.306, 8.682], [4.172, 9.455, 9.299], [8.239, 7.862, 14.777], [6.758, 1.484, 12.442], [10.113, 5.272, 11.082], [3.816, 3.256, 10.316], [4.571, 7.389, 10.596], [0.199, 6.823, 6.254], [8.494, 9.266, 6.826], [4.538, 7.1, 5.776], [6.724, 8.22, 5.255], [4.974, 2.137, 10.605], [1.798, 0.846, 12.551], [7.877, 6.436, 6.889], [0.592, 8.653, 8.82], [2.579, 2.882, 11.29], [10.077, 9.801, 9.303], [9.045, 0.42, 9.796], [0.063, 6.842, 11.352], [6.932, 8.492, 14.002], [7.638, 0.006, 9.064], [6.531, 5.882, 12.571], [2.762, 9.058, 11.653], [3.407, 5.007, 6.756], [8.854, 4.558, 8.684], [0.917, 6.726, 12.767], [5.357, 8.448, 6.193], [8.06, 5.427, 12.923], [4.016, 9.436, 6.535], [4.226, 1.636, 13.01], [8.147, 7.855, 6.044], [7.968, 3.675, 6.425], [6.979, 1.038, 6.717], [7.304, 10.127, 7.538], [5.282, 1.166, 11.877], [5.082, 5.909, 10.135], [5.494, 4.92, 13.35], [4.506, 4.257, 7.671], [0.11, 7.644, 7.656], [5.345, 5.358, 8.585], [6.219, 7.364, 13.124], [3.329, 9.028, 7.984], [9.567, 7.525, 5.276], [6.842, 2.643, 7.053], [8.202, 3.515, 11.0], [9.219, 7.613, 11.885], [5.156, 10.057, 11.553], [8.067, 0.592, 12.747], [4.087, 4.801, 10.746], [5.989, 2.753, 19.797], [6.475, 5.782, 10.963], [2.692, 2.149, 12.754], [3.952, 5.294, 19.359], [6.684, 7.906, 17.221], [10.452, 3.511, 26.743], [1.941, 5.758, 18.986], [3.451, 0.123, 23.112], [10.451, 10.201, 25.218], [5.201, 9.083, 24.931], [7.063, 4.972, 23.03], [5.999, 6.712, 19.156], [5.2, 6.361, 24.732], [5.202, 3.831, 24.921], [6.949, 3.512, 26.741], [2.682, 0.181, 20.291], [8.701, 9.086, 24.925], [5.108, 1.19, 22.581], [6.951, 4.95, 25.212], [10.453, 6.317, 26.683], [10.449, 1.068, 26.695], [5.034, 0.091, 17.21], [1.7, 9.081, 24.926], [10.487, 5.059, 23.08], [6.904, 10.355, 23.119], [1.7, 7.609, 26.315], [1.472, 5.498, 21.04], [1.709, 1.234, 18.689], [8.702, 3.836, 24.929], [10.368, 0.004, 23.075], [10.307, 7.655, 22.605], [9.125, 2.742, 16.132], [8.667, 1.05, 22.615], [5.209, 1.11, 24.734], [8.701, 6.364, 24.729], [3.448, 8.757, 26.745], [7.269, 0.468, 18.768], [7.035, 7.551, 22.709], [3.492, 5.658, 22.992], [5.381, 6.167, 22.523], [1.701, 2.362, 26.32], [8.806, 6.472, 22.658], [5.2, 7.61, 26.318], [8.374, 10.235, 21.069], [4.277, 2.83, 21.869], [10.453, 4.948, 25.212], [3.452, 6.315, 26.687], [1.705, 6.358, 24.729], [10.449, 8.758, 26.742], [3.451, 10.195, 25.217], [8.714, 7.578, 16.914], [6.95, 6.318, 26.686], [6.951, 8.759, 26.744], [8.702, 1.116, 24.734], [1.648, 0.321, 22.152], [1.703, 3.829, 24.925], [2.297, 8.513, 21.935], [3.452, 3.509, 26.742], [3.452, 4.947, 25.212], [8.7, 7.614, 26.314], [5.202, 2.364, 26.316], [3.454, 1.067, 26.686], [7.431, 3.759, 21.112], [1.697, 1.109, 24.737], [4.894, 7.598, 21.129], [3.57, 8.141, 16.36], [6.951, 10.202, 25.219], [3.934, 3.429, 20.034], [6.938, 2.204, 22.291], [3.93, 1.925, 18.643], [8.701, 2.363, 26.32], [9.509, 8.617, 18.356], [1.768, 2.45, 16.88], [6.955, 1.069, 26.694], [4.79, 8.376, 18.681], [2.239, 7.637, 19.228], [1.62, 6.772, 22.634], [8.839, 4.141, 15.0], [10.43, 5.516, 18.645], [7.912, 6.101, 18.344], [1.853, 3.258, 19.758], [5.126, 8.857, 16.814], [9.3, 2.83, 21.758], [0.304, 0.652, 20.182], [1.559, 2.238, 22.29], [6.087, 5.294, 20.722], [0.457, 4.344, 15.37], [3.457, 8.83, 20.273], [7.094, 3.936, 14.993], [6.458, 2.484, 17.113], [6.693, 9.085, 21.452], [0.348, 9.457, 13.06], [2.239, 2.991, 14.038], [5.207, 10.324, 20.997], [9.454, 0.848, 15.915], [0.528, 0.284, 15.407], [1.766, 9.161, 15.971], [2.084, 3.835, 15.778], [8.859, 5.511, 20.86], [8.8, 1.095, 14.116], [2.061, 10.13, 17.624], [7.239, 7.954, 19.959], [4.274, 3.189, 15.818], [2.316, 5.042, 17.147], [8.421, 3.691, 19.317], [5.854, 9.044, 15.088], [7.533, 9.616, 13.072], [5.861, 1.537, 18.365], [2.681, 9.421, 14.263], [9.221, 10.341, 19.237], [10.043, 7.828, 13.736], [5.504, 5.677, 16.531], [10.068, 1.0, 17.758], [0.605, 3.728, 21.551], [8.914, 5.699, 15.863], [3.317, 5.314, 14.865], [0.17, 7.94, 15.733], [8.451, 9.968, 16.311], [4.963, 4.69, 15.184]]}, "structure_after_r2SCAN": {"cell_angstrom": [10.5, 10.5, 32.0], "elements": "O O O O O O Si Si O Si Si O Si Si O O O Si O O O O O Si O Si O O O O O O Si O O Si Si Si O Si O O O O Si O O O Si O O Si Si Si O Si O O O Si O Si O O O Si O O O Si O O O Hf O Hf O O Hf O O O O O Hf Hf O O O O O O Hf O Hf O O O O Hf O O O O O O Hf Hf Hf Hf O O Hf O O O Hf Hf O O O Hf O O O Hf Hf Hf O Hf O O O Hf Hf O O Hf O O O O O Hf W O O O W O O O O O Sn O O Sn O O O W O Sn W O O O O O O O O O W O Sn Sn O O Sn O O O O W", "tags": "010010110101110000001111100001100101110110010101000011100010001111111111211221122212122212112112111122211112121122222122212122222121121112112111111111111111111111111111111111111111111111", "positions_angstrom": [[6.141, 8.973, 7.55], [9.936, 3.577, 13.156], [9.391, 1.949, 9.31], [10.166, 5.298, 6.504], [0.905, 7.581, 10.026], [6.963, 2.756, 8.663], [8.359, 3.196, 9.401], [1.996, 9.731, 12.818], [1.742, 6.793, 5.732], [4.243, 8.889, 10.799], [8.683, 5.002, 7.11], [9.021, 0.489, 11.399], [9.276, 4.39, 11.879], [9.488, 4.956, 18.974], [5.403, 3.307, 6.705], [3.148, 7.397, 7.909], [1.824, 9.548, 8.233], [3.17, 6.574, 6.504], [3.683, 3.306, 8.682], [4.172, 9.455, 9.299], [8.444, 7.758, 14.636], [6.81, 1.386, 12.41], [10.31, 5.168, 10.925], [3.912, 3.18, 10.292], [4.645, 7.321, 10.574], [0.199, 6.823, 6.254], [8.494, 9.266, 6.826], [4.538, 7.1, 5.776], [6.724, 8.22, 5.255], [5.05, 2.022, 10.53], [1.775, 0.804, 12.536], [7.877, 6.436, 6.889], [0.592, 8.653, 8.82], [2.664, 2.785, 11.237], [10.077, 9.801, 9.303], [9.052, 0.42, 9.789], [0.224, 6.74, 11.236], [7.104, 8.345, 13.903], [7.638, 0.006, 9.064], [6.756, 5.69, 12.546], [2.849, 9.036, 11.61], [3.407, 5.007, 6.756], [8.854, 4.558, 8.684], [1.093, 6.588, 12.642], [5.357, 8.448, 6.193], [8.334, 5.346, 12.839], [4.016, 9.436, 6.535], [4.27, 1.411, 12.893], [8.147, 7.855, 6.044], [7.968, 3.675, 6.425], [6.979, 1.038, 6.717], [7.304, 10.127, 7.538], [5.369, 1.03, 11.785], [5.174, 5.84, 10.159], [5.88, 4.599, 13.339], [4.506, 4.257, 7.671], [0.11, 7.644, 7.656], [5.345, 5.358, 8.585], [6.371, 7.14, 13.147], [3.329, 9.028, 7.984], [9.567, 7.525, 5.276], [6.842, 2.643, 7.053], [8.283, 3.486, 10.996], [9.39, 7.498, 11.78], [5.309, 9.924, 11.476], [8.115, 0.492, 12.726], [4.244, 4.689, 10.799], [6.607, 2.5, 19.494], [6.592, 5.708, 10.941], [2.786, 2.026, 12.671], [4.44, 5.181, 19.176], [6.901, 7.475, 16.92], [11.044, 3.132, 26.52], [2.415, 5.615, 18.872], [4.073, -0.208, 22.901], [11.042, 9.823, 24.995], [5.793, 8.704, 24.707], [7.657, 4.634, 22.791], [6.376, 6.186, 18.713], [5.792, 5.982, 24.508], [5.793, 3.453, 24.698], [7.541, 3.133, 26.517], [3.275, -0.078, 20.143], [9.292, 8.708, 24.702], [5.722, 0.839, 22.356], [7.543, 4.571, 24.988], [11.045, 5.939, 26.46], [11.04, 0.689, 26.472], [5.349, -0.247, 17.272], [2.292, 8.703, 24.703], [11.046, 4.699, 22.871], [7.477, 10.007, 22.881], [2.292, 7.23, 26.092], [1.974, 5.275, 20.878], [2.391, 1.106, 18.639], [9.294, 3.458, 24.706], [10.956, -0.318, 22.861], [10.88, 7.32, 22.527], [9.645, 2.656, 15.992], [9.248, 0.686, 22.394], [5.8, 0.732, 24.511], [9.293, 5.985, 24.505], [4.04, 8.379, 26.522], [7.672, 0.003, 18.811], [7.654, 7.215, 22.454], [4.059, 5.287, 22.759], [5.93, 5.849, 22.316], [2.293, 1.984, 26.096], [9.376, 6.147, 22.455], [5.792, 7.232, 26.094], [9.005, 9.767, 20.911], [4.91, 2.504, 21.657], [11.045, 4.569, 24.988], [4.043, 5.936, 26.464], [2.297, 5.98, 24.506], [11.041, 8.38, 26.519], [4.043, 9.817, 24.994], [9.019, 7.451, 16.748], [7.542, 5.939, 26.463], [7.543, 8.381, 26.52], [9.294, 0.737, 24.511], [2.254, 0.048, 22.027], [2.295, 3.45, 24.702], [2.76, 8.294, 21.803], [4.044, 3.13, 26.519], [4.044, 4.569, 24.989], [9.292, 7.235, 26.09], [5.794, 1.985, 26.093], [4.045, 0.688, 26.463], [8.012, 3.455, 20.903], [2.289, 0.73, 24.514], [5.341, 7.47, 21.304], [3.76, 7.971, 16.247], [7.543, 9.823, 24.996], [4.644, 3.284, 19.897], [7.543, 1.845, 22.008], [4.489, 1.74, 18.545], [9.293, 1.985, 26.097], [9.967, 8.336, 18.214], [2.218, 2.324, 16.806], [7.547, 0.69, 26.471], [5.149, 7.915, 18.53], [2.637, 7.496, 19.158], [2.187, 6.506, 22.466], [9.308, 4.024, 14.885], [10.956, 5.265, 18.472], [8.424, 5.807, 18.066], [2.494, 3.075, 19.647], [5.37, 8.557, 16.716], [9.892, 2.504, 21.537], [0.876, 0.482, 19.983], [2.177, 1.97, 22.129], [6.462, 4.858, 20.501], [0.846, 4.316, 15.318], [3.993, 8.551, 20.197], [7.546, 3.773, 14.962], [7.23, 1.741, 16.852], [7.215, 8.702, 21.17], [0.462, 9.329, 13.028], [2.516, 2.886, 13.989], [5.79, 10.051, 20.727], [9.527, 0.667, 15.892], [0.596, 0.13, 15.359], [1.954, 9.055, 15.864], [2.449, 3.721, 15.699], [9.328, 5.274, 20.622], [8.802, 0.983, 14.119], [2.279, 10.034, 17.487], [7.498, 7.509, 19.653], [4.903, 2.679, 15.642], [2.79, 4.919, 17.035], [8.969, 3.435, 19.102], [6.049, 8.915, 15.008], [7.616, 9.481, 12.938], [6.426, 1.13, 18.233], [2.842, 9.415, 14.177], [9.824, 10.052, 19.114], [10.218, 7.653, 13.63], [5.938, 5.043, 16.787], [10.084, 0.904, 17.667], [1.205, 3.429, 21.366], [9.323, 5.66, 15.591], [3.885, 4.924, 14.889], [0.418, 7.784, 15.605], [8.668, 9.659, 16.271], [5.527, 4.23, 15.221]]}, "run_times": ["melt and quench of 2 cells with the learned potential PET-MAD, 64 runs (186 atoms): 2,515 to 9,291 s each on 4 vCPUs (AMD EPYC, Intel Xeon).", "r²SCAN relaxation, 127 runs (186 atoms): 167 to 864 s each on 16 vCPUs (AMD EPYC, Intel Xeon).", "HSE06 single point, 4 runs (186 atoms): 613 to 890 s each on 16 vCPUs (AMD EPYC)."]}